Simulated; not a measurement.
{"material": "amorphous TiO₂", "defect": "Cd in place of Ti", "method": "These results are calculated by density functional theory, in the hybrid HSE06 unless a key names another functional. The film is modelled by 6 periodic cells, with no surface, which were chosen from 8 for a low energy and a wide gap. First the learned potential PET-MAD-S 1.6 quenched them from the melt at about 50 K/ps, with springs to keep hot anions from pairing. r²SCAN then aged each by keeping whichever of over 100 local disturbances lowered it, and r²SCAN+rVV10 relaxed it to zero stress. Plain r²SCAN then relaxed its atoms once more. Each site is a random Ti atom of a cell. The film only relaxes about the defect, and isn't melted or annealed with it, so an impurity that was there during growth may be bonded otherwise. Our plane-wave PAW DFT code relaxed each charge at fixed volume and spin, first in r²SCAN (500 eV) from distorted starts and from the neighbouring charges' structures, and then in HSE06 (450 eV) from the best of those, at Γ. Spin–orbit coupling and zero-point motion are left out. Charged cells have Kumagai and Oba's correction, and vertical levels that of Gake et al., both in our own code, with the film's dielectric constants from perturbation theory in r²SCAN, at Γ in one to three of its cells.", "known_error": "In our tests, mostly on vacancies, H and main-group guests in oxides and nitrides, a site's thermodynamic level in HSE06 moved by 0.05 eV in VASP at the same structures (root mean square), by 0.2 in a cell four times as large, and by 0.2 with 60% more starts, which moved a mean of six sites by 0.1. Most hardly moved, and a few by 1 eV or more. Those starts moved HSE06's vertical levels by 0.4 eV, and formation energies in both HSE06 and r²SCAN by 0.2, apart from two sites in Si₃N₄. Where we compared them, HSE06's gaps of such cells lay from about 1.5 eV under measured ones (SiO₂ and AlN) to about 1 over (Nb₂O₅), so whether a level near an edge is in a real film's gap isn't settled.", "check_against_measurements": "In HSE06, eleven vertical levels in amorphous oxides were 0.9 eV from measured absorption, photoemission and detrapping energies (root mean square), which misses our bar of 0.6, though an absorption also has the attraction that these leave out. The error in a change was 1.2 eV, against 2.1 for predicting none. HSE06's thermodynamic levels in two silicate glasses failed against redox potentials in melts: under 80% of pairs were in order, and changes were worse than predicting none. A melt compensates each charge and these cells don't, and the errors follow the defect's charge, by about 1 eV for each unit.", "definitions": "A level is the Fermi level at which two relaxed charges are equal in energy, whatever barrier lies between them. A vertical level keeps the atoms of its first charge, and has no attraction between electron and hole. Each method's edges are its own highest filled and lowest empty levels of the same cell with nothing added. They can be tail states, and they and the film's own traps can lie on the miscoordinated atoms that a fast quench leaves. U is the level at which a charge gains an electron less that at which it loses one. It is given only at sites where every carrier is on or beside the defect, and the spin on the Cd changes in both steps with no bond between anions made or broken, so its mean needn't be the difference of the mean levels. A carrier counts as spread if under about half of it lies in a sphere of 15 atoms' volume. So small a cell can't hold a shallow, hydrogen-like state. A state with no unpaired electron is spin-restricted. Each method has its own state of each charge, which is the lowest that it found, except that one with a spread carrier has to be 0.7 eV lower to count, and one with a carrier trapped elsewhere 0.5 eV. Charges that weren't tried can be lower, as the film itself can trap further carriers. A bond is any contact within 0.45 Å of the covalent radii's sum that no third atom bridges at over 80°. Formation energies have the Fermi level at the method's own valence edge, and exchange atoms with hcp Cd and ω-Ti. They leave out what the glass itself gained, where undoing the defect shows a gain. If the Cd held all the change, its formal valence would be the charge plus 4. An atom's spin or share is that in its Voronoi cell.", "charges_tried": ["0", "−1", "−2"], "site": "1 of 6", "place_angstrom": [0.65, 8.61, 9.5], "bonds_of_the_Ti_that_was_there_in_r2scan": "O at 1.82, O at 1.97, O at 2.02, O at 2.04, O at 2.05, O at 2.20, O at 2.36 Å", "the_host_cells_atoms_by_number_of_bonds_in_r2scan": {"O": {"2": 14, "3": 55, "4": 3}, "Ti": {"4": 1, "5": 11, "6": 22, "7": 2}}, "structure_before_relaxing_made_from_the_r2scan_host": {"lattice_angstrom": [[10.664, 0.099, 0.021], [0.099, 10.546, 0.112], [0.021, 0.118, 11.075]], "positions_angstrom": {"O1": [8.8, 3.4, 10.56], "O2": [9.72, 7.33, 10.16], "O3": [4.75, 6.49, 8.78], "O4": [3.1, 1.81, 10.62], "O5": [5.94, 9.86, 2.09], "O6": [5.13, 2.06, 8.07], "O7": [6.82, 10.5, 8.27], "O8": [3.29, 4.92, 2.75], "O9": [7.16, 10.32, 5.16], "O10": [10.29, 5.09, 1.02], "O11": [1.79, 2.48, 8.04], "O12": [2.86, 7.14, 7.31], "O13": [4.77, 0.85, 5.67], "O14": [10.26, 10.37, 5.11], "O15": [7.7, 7.9, 4.35], "O16": [4.46, 7.49, 2.28], "O17": [3.17, 9.18, 0.49], "O18": [6.52, 1.99, 11.0], "O19": [8.03, 10.03, 11.21], "O20": [10.56, 7.24, 7.83], "O21": [1.97, 7.42, 9.89], "O22": [2.68, 9.36, 2.98], "O23": [3.44, 0.05, 8.22], "O24": [3.84, 6.53, 4.94], "O25": [1.55, 10.35, 9.68], "O26": [4.18, 1.03, 3.21], "O27": [5.15, 9.0, 4.48], "O28": [8.65, 10.0, 3.05], "O29": [1.54, 6.83, 1.8], "O30": [9.84, 3.79, 7.91], "O31": [1.67, 1.27, 3.7], "O32": [7.6, 3.96, 4.65], "O33": [9.68, 2.14, 3.57], "O34": [9.09, 7.87, 1.73], "O35": [2.23, 4.7, 11.14], "O36": [9.08, 6.11, 3.54], "O37": [8.79, 5.57, 6.03], "O38": [9.51, 9.46, 8.94], "O39": [1.17, 9.17, 7.6], "O40": [0.3, 9.16, 2.86], "O41": [4.83, 3.27, 4.34], "O42": [8.1, 3.45, 1.87], "O43": [4.47, 4.78, 6.66], "O44": [0.3, 9.07, 0.34], "O45": [8.47, 1.62, 6.17], "O46": [6.2, 7.94, 11.08], "O47": [2.41, 3.32, 5.16], "O48": [3.74, 4.14, 9.2], "O49": [6.92, 1.63, 3.42], "O50": [5.19, 10.28, 10.47], "O51": [0.47, 2.68, 10.43], "O52": [5.61, 3.86, 1.54], "O53": [7.49, 5.64, 0.33], "O54": [6.21, 4.44, 9.73], "O55": [10.56, 7.53, 4.98], "O56": [2.18, 8.62, 5.2], "O57": [6.32, 6.72, 5.97], "O58": [9.71, 1.13, 1.04], "O59": [5.24, 8.75, 7.02], "O60": [1.5, 4.92, 8.7], "O61": [6.12, 5.5, 3.34], "O62": [4.41, 6.05, 11.19], "O63": [0.78, 4.79, 3.56], "O64": [0.85, 3.05, 1.94], "O65": [8.29, 8.88, 6.92], "O66": [8.31, 1.38, 9.09], "O67": [10.45, 3.67, 5.52], "O68": [1.2, 5.61, 6.14], "O69": [10.38, 1.09, 7.86], "O70": [7.39, 6.85, 8.74], "O71": [2.15, 0.57, 5.9], "O72": [7.06, 3.81, 7.34], "Ti73": [9.82, 2.92, 1.1], "Ti74": [3.1, 5.91, 9.79], "Ti75": [6.64, 3.42, 3.13], "Ti76": [5.33, 3.8, 8.12], "Ti77": [3.32, 10.65, 10.24], "Ti78": [4.73, 5.55, 1.94], "Ti79": [8.93, 7.76, 8.34], "Ti80": [7.44, 5.97, 4.61], "Ti81": [0.98, 4.05, 7.27], "Ti82": [3.41, 1.68, 4.71], "Ti83": [3.72, 8.1, 3.95], "Ti84": [9.38, 8.11, 3.58], "Ti85": [5.81, 10.7, 3.7], "Ti86": [1.64, 8.59, 1.57], "Ti87": [0.62, 2.85, 3.87], "Ti88": [4.6, 6.89, 6.95], "Ti89": [1.29, 10.05, 4.34], "Ti90": [9.83, 2.5, 9.2], "Ti91": [6.24, 6.41, 10.04], "Ti92": [1.54, 0.41, 7.6], "Ti93": [1.39, 4.95, 1.73], "Ti94": [1.28, 7.54, 6.52], "Ti95": [9.12, 6.42, 0.58], "Ti96": [3.77, 4.58, 4.9], "Ti97": [5.05, 0.29, 7.38], "Ti98": [10.35, 5.62, 4.93], "Ti99": [9.4, 9.91, 1.3], "Ti100": [5.06, 8.83, 0.93], "Ti101": [8.68, 0.77, 4.37], "Ti102": [2.23, 3.2, 9.84], "Ti103": [8.46, 3.6, 6.33], "Ti104": [6.75, 8.65, 5.86], "Ti105": [7.0, 3.58, 0.18], "Ti106": [6.84, 0.49, 10.09], "Ti107": [8.76, 10.77, 7.73], "Cd108": [0.65, 8.61, 9.5]}}, "gap_in_hse06_ev": 4.27, "gap_in_r2scan_ev": 3.01, "levels": [{"charges": "0/−1", "above_valence_edge_in_hse06_ev": 2.4, "below_conduction_edge_in_hse06_ev": 1.87, "above_valence_edge_in_r2scan_ev": 1.45, "notes_on_hse06": ["Here the spin changes on the atoms beside the Cd, and hardly on the Cd itself."]}, {"charges": "−1/−2", "above_valence_edge_in_hse06_ev": 0.97, "below_conduction_edge_in_hse06_ev": 3.3, "above_valence_edge_in_r2scan_ev": 0.33, "notes_on_hse06": ["Here the spin changes on the atoms beside the Cd, and hardly on the Cd itself."]}, {"charges": "0/−2", "above_valence_edge_in_hse06_ev": 1.68, "below_conduction_edge_in_hse06_ev": 2.58, "above_valence_edge_in_r2scan_ev": 0.89}], "vertical_levels": [{"from_charge": "−1", "to_charge": "−2", "above_valence_edge_in_hse06_ev": 2.69, "below_conduction_edge_in_hse06_ev": 1.58}], "states_in_hse06": [{"charge": "0", "unpaired_electrons": 0, "carriers": "on or beside the defect", "lowest_of_the_charges_tried_at_fermi_levels": "below 1.68 eV", "formation_energy_in_r2scan_ev": 8.35, "bonds_of_the_added_Cd": "O at 2.21, O at 2.25, O at 2.30, O at 2.31, O at 2.34, O at 2.39 Å", "new_bonds_between_anions": ["O12–O21 at 1.42 Å"], "unpaired_electrons_tried_in_either_method": [0, 2], "starts": {"HSE06": 2, "r²SCAN": 26}, "largest_force_ev_per_angstrom": 0.026, "relaxed_positions_of_atoms_that_moved_over_0.15_angstrom": {"O2": [9.62, 7.21, 10.2], "O3": [4.87, 6.23, 8.64], "O12": [2.78, 7.17, 7.63], "O20": [10.44, 7.19, 7.72], "O21": [2.64, 7.37, 9.03], "O24": [3.84, 6.56, 5.1], "O25": [1.58, 10.59, 9.62], "O29": [1.53, 6.84, 1.57], "O38": [9.35, 9.5, 8.98], "O39": [1.09, 9.23, 7.39], "O40": [0.37, 8.99, 3.07], "O44": [0.32, 9.25, 0.57], "Ti74": [3.24, 5.66, 9.79], "Ti88": [4.72, 6.84, 6.87], "Cd108": [0.73, 8.5, 9.64]}}, {"charge": "−1", "unpaired_electrons": 1, "carriers": "on or beside the defect", "formation_energy_in_r2scan_ev": 9.81, "correction_included_in_hse06_ev": -0.05, "bonds_of_the_added_Cd": "O at 2.17, O at 2.20, O at 2.27, O at 2.29, O at 2.33, O at 2.39 Å", "atoms_with_most_spin": [{"atom": "O21", "spin": 0.8, "from_the_added_atom_angstrom": 2.2, "bonds": "Ti at 1.90, Cd at 2.17 Å"}, {"atom": "O12", "spin": 0.17, "from_the_added_atom_angstrom": 3.4, "bonds": "Ti at 1.83, Ti at 1.85 Å"}], "other_minima": [{"uncorrected_energy_over_this_in_hse06_ev": 0.06, "unpaired_electrons": 1}, {"uncorrected_energy_over_this_in_hse06_ev": 0.41, "unpaired_electrons": 1}], "unpaired_electrons_tried_in_either_method": [1], "starts": {"HSE06": 4, "r²SCAN": 11}, "largest_force_ev_per_angstrom": 0.026, "relaxed_positions_of_atoms_that_moved_over_0.15_angstrom": {"O2": [9.59, 7.21, 10.2], "O3": [4.85, 6.3, 8.69], "O20": [10.46, 7.19, 7.72], "O21": [2.56, 7.45, 9.63], "O25": [1.58, 10.63, 9.63], "O29": [1.54, 6.85, 1.63], "O38": [9.34, 9.48, 8.97], "O39": [1.12, 9.24, 7.41], "O40": [0.36, 9.03, 3.07], "O44": [0.33, 9.28, 0.58], "O47": [2.45, 3.29, 5.02], "Ti74": [3.25, 5.7, 9.87], "Cd108": [0.69, 8.53, 9.66]}}, {"charge": "−2", "unpaired_electrons": 0, "lowest_of_the_charges_tried_at_fermi_levels": "above 1.68 eV", "formation_energy_in_r2scan_ev": 10.13, "correction_included_in_hse06_ev": -0.02, "bonds_of_the_added_Cd": "O at 2.11, O at 2.22, O at 2.29, O at 2.29, O at 2.35, O at 2.37 Å", "unpaired_electrons_tried_in_either_method": [0, 2], "starts": {"HSE06": 2, "r²SCAN": 11}, "largest_force_ev_per_angstrom": 0.014, "relaxed_positions_of_atoms_that_moved_over_0.15_angstrom": {"O2": [9.55, 7.19, 10.19], "O20": [10.45, 7.2, 7.7], "O21": [2.33, 7.29, 10.11], "O25": [1.6, 10.63, 9.64], "O38": [9.34, 9.47, 8.97], "O39": [1.14, 9.23, 7.42], "O40": [0.34, 9.07, 3.03], "O44": [0.33, 9.26, 0.57], "O62": [4.55, 5.91, 11.22], "Cd108": [0.69, 8.53, 9.62]}}]}